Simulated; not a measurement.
{"formula": "Mg2GaSbO6", "space_group": "R3", "property": "dielectric response", "method": {"name": "r²SCAN perturbation theory, at 0 K", "program": "dft", "known_error": "In our tests against measurements, in r²SCAN, electronic permittivities of main-group and closed-shell compounds were typically 4% too high (65 crystals), and static ones under 20 were 4% off (85, mostly measured at room temperature)."}, "notes": ["The indices and the reflectance, at normal incidence, hold well below the gap and above the vibrations, and the polarisability is by Clausius and Mossotti's relation. A single permittivity is a mean over directions, and the single index and the reflectance follow from the mean electronic permittivity. The principal indices are listed lowest first, and the birefringence is their spread.", "Tensors have x along a and y in the plane of a and b, and a Born tensor is that of the atom at its site's listed position, with a row for each direction of the field. An element's sites are numbered in the structure's order.", "The listed frequencies are harmonic, at Γ and transverse, with each degenerate set given once. Stability away from Γ wasn't calculated.", "The static permittivity is for a cell that keeps its shape, so it leaves out any part from a piezoelectric strain.", "The values leave out spin–orbit coupling.", "The remaining notes are on the crystal's structure and ground state.", "The gap in r²SCAN is typically 20 to 30% too narrow, by our tests."], "values": {"static_permittivity": 11.4, "electronic_permittivity": 3.67, "ionic_permittivity": 7.71, "refractive_index": 1.92, "principal_refractive_indices": [1.914, 1.914, 1.918], "birefringence": 0.004, "reflectance_below_the_gap": 0.099, "electronic_polarisability_Å3_per_formula_unit": 11.7, "static_permittivity_tensor": [[10.1, 0, 0], [0, 10.1, 0], [0, 0, 13.9]], "electronic_permittivity_tensor": [[3.66, 0, 0], [0, 3.66, 0], [0, 0, 3.68]], "born_charges_e": [{"site": "Mg1", "mean": 2.02, "tensor": [[2.13, -0.1, 0], [0.1, 2.13, 0], [0, 0, 1.81]]}, {"site": "Mg2", "mean": 2.08, "tensor": [[2.05, 0.18, 0], [-0.18, 2.05, 0], [0, 0, 2.14]]}, {"site": "Ga", "mean": 3.52, "tensor": [[3.45, -0.49, 0], [0.49, 3.45, 0], [0, 0, 3.67]]}, {"site": "Sb", "mean": 4.6, "tensor": [[4.58, 0.48, 0], [-0.48, 4.58, 0], [0, 0, 4.63]]}, {"site": "O1", "mean": -2.03, "tensor": [[-2.22, 0.16, -0.43], [0.18, -1.84, 0.31], [-0.41, 0.37, -2.04]]}, {"site": "O2", "mean": -2.04, "tensor": [[-1.81, 0.01, 0.11], [0.04, -2.27, -0.5], [0.21, -0.57, -2.04]]}], "infrared_active_frequencies_cm-1": [200, 235, 263, 294, 306, 313, 333, 382, 396, 438, 443, 463, 501, 535, 553, 613, 670, 718], "permittivity_that_each_adds": [0.64, 0.66, 0.98, 0.16, 0.42, 1.21, 0.29, 0.54, 0.02, 0.0, 1.07, 0.29, 0.94, 0.01, 0.08, 0.26, 0.16, 0.0], "other_optical_frequencies_cm-1": [], "highest_polar_longitudinal_frequency_cm-1": 753}, "structure": {"cell": {"a": 5.124, "c": 13.675}, "sites": [["Mg", "3a", 0, 0, 0], ["Mg", "3a", 0, 0, 0.497], ["Ga", "3a", 0, 0, 0.2114], ["Sb", "3a", 0, 0, 0.7055], ["O", "9b", 0.0425, 0.6858, 0.2749], ["O", "9b", 0.0426, 0.3545, 0.7745]], "relaxed_in": "r²SCAN", "starting_structure": "a calculated one, made by putting other elements into a structure from the Materials Project or the Crystallography Open Database and relaxing it with the learned potential PET-OMat"}, "ground_state": {"method": "r²SCAN", "program": "dft", "energy_above_hull_meV_per_atom": 28, "magnetic_order": "none"}, "notes_on_the_results": {"notes": ["Of the 7.71 that the ions add to the mean permittivity, 1.21 comes from the vibration at 313 cm⁻¹ (kinetic energy 58% Mg and 41% O), 1.07 from that at 443 cm⁻¹ (64% O and 33% Mg) and 0.98 from that at 263 cm⁻¹ (35% Mg, 32% O, 20% Sb and 14% Ga). The lowest vibration that adds 0.1 or more is at 200 cm⁻¹ (56% Ga, 22% Mg and 16% Sb), and adds 0.64. The polar vibrations' mean frequency, weighted by what each adds and taken over inverse squares, is 312 cm⁻¹.", "The lowest optical vibration's kinetic energy is 56% Ga, 22% Mg and 16% Sb, and the highest one's 100% O."]}, "run_times": {"this_property": ["r²SCAN DFPT Γ-point phonons, permittivity and Born charges with their ground state (10 atoms, 98 k-points, further k-points of its own for the field's response): 32 s on 4 vCPUs (AMD EPYC 9R45)."]}}